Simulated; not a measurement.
{"material": "amorphous Si₅₂Y₂₁Mg₁₇Al₁₀ oxynitride with 20% N", "nominal_atomic_percent": {"Al": 3.96, "Mg": 6.74, "N": 12.07, "O": 48.29, "Si": 20.61, "Y": 8.32}, "how_its_cells_were_made": "The learned potential PET-MAD-S 1.6 cooled 6 melts of about 100 atoms (starting temperature 3900 to 4300 K) at 85 to 94 K/ps, with its pressure corrected to DFT's, to 45% of their starting temperature, and then to 300 K in a few ps. VASP, in r²SCAN+rVV10 without spin, then relaxed each glass's atoms and volume at 0 K. Springs kept the hot anions from pairing. So fast a quench leaves more disorder than a real glass has, and the composition may really crystallise or unmix.", "cell": "Number 1 of 6. One cell's values scatter about the glass's.", "atoms_in_the_cell": {"Al": 4, "Mg": 7, "N": 12, "O": 49, "Si": 21, "Y": 8}, "structure": {"method": "A learned potential's quench, last relaxed in r²SCAN+rVV10 by our DFT code.", "cubic_cell_side_angstrom": 10.682, "positions_angstrom": {"Al": [[0.29, 8.28, 10.2], [6.77, 8.41, 4.93], [9.99, 1.74, 8.57], [7.27, 1.6, 9.55]], "Mg": [[2.62, 7.74, 4.38], [8.52, 0.44, 6.07], [7.08, 8.74, 7.72], [4.46, 7.56, 2.34], [2.96, 5.03, 3.41], [4.22, 10.24, 3.86], [4.18, 7.83, 6.98]], "N": [[0.02, 0.22, 5.63], [4.56, 0.81, 6.99], [8.04, 4.58, 6.44], [2.21, 6.95, 6.38], [3.91, 3.34, 0.44], [4.05, 0.99, 1.49], [9.75, 6.79, 2.31], [5.18, 8.36, 0.39], [6.56, 3.01, 8.21], [7.56, 2.56, 3.09], [2.37, 4.69, 8.04], [5.55, 5.51, 10.27]], "O": [[9.01, 2.06, 7.19], [7.62, 9.45, 5.99], [3.7, 5.77, 1.49], [9.37, 1.13, 1.57], [7.25, 6.97, 1.13], [0.61, 10.34, 3.03], [1.1, 7.32, 8.97], [2.82, 9.5, 10.13], [10.53, 9.93, 0.13], [7.73, 7.03, 4.2], [0.87, 5.13, 0.9], [9.93, 5.77, 4.8], [5.03, 9.35, 8.47], [9.41, 7.56, 10.42], [3.88, 9.21, 5.57], [4.27, 6.44, 4.02], [8.85, 0.29, 3.92], [2.63, 3.13, 2.98], [2.17, 10.13, 7.22], [10.58, 0.16, 8.33], [2.99, 0.84, 4.91], [3.16, 8.96, 2.82], [6.47, 2.38, 0.55], [9.94, 8.48, 4.4], [0.07, 8.62, 7.05], [0.43, 3.06, 8.98], [2.69, 4.33, 5.34], [3.81, 7.29, 8.93], [1.52, 1.81, 1.0], [6.95, 7.34, 9.09], [5.21, 1.03, 9.69], [1.57, 6.41, 3.23], [7.64, 0.02, 0.03], [7.2, 1.92, 5.66], [7.06, 0.23, 8.22], [10.29, 2.64, 3.4], [4.59, 5.28, 6.75], [5.77, 0.74, 3.7], [2.0, 2.26, 6.96], [1.28, 7.66, 0.88], [0.14, 3.86, 6.41], [8.53, 9.17, 1.7], [5.38, 3.33, 4.71], [5.93, 4.42, 2.09], [8.95, 2.04, 9.88], [6.05, 7.38, 6.27], [8.51, 4.07, 1.07], [5.87, 8.81, 3.43], [10.23, 6.14, 7.32]], "Si": [[7.67, 2.96, 6.93], [8.75, 7.56, 1.19], [2.92, 2.36, 1.6], [4.11, 8.67, 9.75], [1.24, 3.51, 7.65], [6.22, 7.07, 10.53], [9.1, 10.43, 0.73], [3.34, 10.62, 6.23], [4.86, 1.91, 0.33], [9.67, 5.06, 6.24], [7.21, 3.45, 1.69], [0.56, 10.17, 7.03], [9.06, 1.7, 3.09], [0.71, 6.45, 1.88], [4.82, 4.76, 0.89], [9.35, 7.03, 3.96], [2.88, 5.41, 6.57], [10.29, 10.07, 4.22], [0.8, 7.21, 7.36], [6.37, 2.11, 4.26], [5.44, 0.26, 8.24]], "Y": [[2.5, 5.85, 10.03], [6.23, 10.09, 1.74], [6.38, 5.36, 8.16], [4.19, 2.92, 6.62], [1.31, 2.3, 4.76], [2.01, 10.14, 1.38], [10.42, 3.16, 0.62], [6.02, 5.54, 4.79]]}}, "density": {"method": "The volume that VASP's r²SCAN+rVV10 gave after the learned potential's quench.", "known_error": "It was 4% from the measured density (root mean square) in 45 oxide glasses and dense films.", "g_per_cm3": 3.45}, "thermal_conductivity": {"method": "Calculated by the harmonic theory of Allen and Feldman, in r²SCAN+rVV10 without spin, by our plane-wave PAW DFT code. That relaxed the cell's atoms again at its volume, to 0.003 eV/Å, and found its force constants by perturbation theory, at 500 eV and Γ. They were interpolated to 4×4×4 wavevectors, with the long-ranged forces of the Born charges. A mode's diffusivity sums its couplings to the others by the heat flux, and we gave that sum's delta function a Gaussian's standard deviation of 1.4 meV, which is four spacings of the lower half of the modes. The modes have Bose–Einstein statistics, and the structure is frozen at every temperature. Anharmonicity, the long free paths of sound waves, any electrons' heat and a film's interfaces are left out.", "known_error": "It usually reads low, and it failed its check on films. For about 55 bulk oxide glasses at room temperature, it gave a median 0.8 of the measured value, and 0.65 to 1.1 for eight in ten. About a quarter of those were measured as diffusivities, which we multiplied by our own heat capacities. For 19 oxide and nitride films the median was 0.8 too, but that range was 0.5 to 1.6, and it predicted the changes between one laboratory's films no better than assuming none. In–Zn and In–Ga–Zn oxides read 0.45 to 0.75, and no oxide of Hf or Zr could be checked. Other temperatures are nearly unchecked, and the cold values can be much lower still, as Si₃N₄'s was at 100 K.", "at_300_k_w_per_m_k": 0.958, "along_x_y_and_z_at_300_k_w_per_m_k": [0.935, 0.992, 0.946], "by_temperature_w_per_m_k": {"100 K": 0.443, "150 K": 0.644, "200 K": 0.785, "250 K": 0.885, "300 K": 0.958, "400 K": 1.05, "500 K": 1.11, "600 K": 1.15}}, "dielectric_response": {"method": "Perturbation theory in r²SCAN+rVV10 by our DFT code, on a shifted 2×2×2 mesh, with the ions' part from the harmonic modes at Γ. One soft mode can dominate that part in a cell.", "known_error": "These weren't themselves checked against measurements. In 356 oxide cells both constants were a median 2% above those of a method in VASP, whose static constant erred by about 25% against measured oxides. That one was 1.6 to 1.8 times too high for five of nine films with much La or Zr, and only 0.4 to 0.6 of the four highest measured constants, those of Nb₂O₅, SrTa₂O₆, LaLuO₃ and a bismuth borate.", "electronic_dielectric_constant": 3.15, "static_dielectric_constant": 9.99, "mean_born_charges_e": {"Al": 2.83, "Mg": 2.11, "N": -2.22, "O": -1.93, "Si": 3.14, "Y": 3.63}}, "run_times": ["r²SCAN+rVV10 relaxation, perturbation theory with a field and Allen–Feldman sums in our DFT code (101 atoms): 592 s on 16 vCPUs (AMD EPYC)."]}